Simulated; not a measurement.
{"what": "the F 1s and C 1s XPS lines at a defect", "defect": "a dangling bond on C, backed by three C (a C on a Si site of the top layer)", "passivant": "F", "place": "1.1 Å into the 4H-SiC from interface 1, the Si face, (0001), of 4H-SiC under SiO₂", "stack": "SiO₂ on the polar faces of 4H-SiC (model 4)", "series": ["XPS lines: one dangling bond's passivants (at H183, a dangling bond on C, backed by three C (a C on a Si site of the top layer)) in a stack of SiO₂ on the polar faces of 4H-SiC (model 4), by the passivant"], "model": "The clean cell has 280 atoms and is 11.1 × 11.1 Å in the plane. It repeats 15 Å of 4H-SiC and 11 Å of amorphous SiO₂, with no vacuum. In the plane the 4H-SiC has r²SCAN's lattice constant (a = 3.078 Å). The film is one small, fully bonded network of about 2.3 g/cm³, which stands in for the glass. Interface 1 has 11 Si–O bonds to the film, with one C adatom on a hollow between three Si (the H3 site) and one C atom on a Si site of the top plane. Interface 2 has six C–Si and three C–O bonds to the film. The cell is one of 48 networks that were annealed by switching bonds under a model of springs, with eight H atoms on chosen sorts of site. The learned potential PET-MAD relaxed the lowest, and r²SCAN chose among eight for a low energy, a clean gap, a small field in the channel and a usual density. The cell was aged until 47 anneals and pushes with PET-MAD proposed nothing that r²SCAN put 0.01 eV lower. r²SCAN then relaxed its atoms and its period. A real interface has many local structures, and this is only one.", "method": "XPS binding energies by ΔSCF in VASP 6.6.1, with plane waves to 420 eV and PAW potentials, in the screened hybrid HSE06, the meta-GGA r²SCAN and the GGA PBEsol, each self-consistent. A binding energy is the total energy with one core electron taken from one atom, less the ground state's, with the atoms held. The valence electrons relax about the hole. The hole is spherical and has no spin, and the other core electrons are frozen, so there are no multiplets, spin–orbit splittings, satellites or widths. The structures were relaxed beforehand in our DFT code's HSE06. The runs have the one k-point (¼, ¼, ¼). The electron leaves the cell, and the hole's periodic images are removed by this study's own solution of Komsa and Pasquarello's model, with the layers' calculated optical permittivities. That leaves a lone hole at its nearest interface, with the thick layer on each side going on for ever, and with any layer of under 8.5 Å between them as it is. No layer has free carriers. The defect has the lowest form that a search found near its site, from starts that were built by rule or proposed by learned potentials. It's named as it was built, and its bonds show what it became. Only a few of the added and near atoms have a hole. Most near ones were picked for a bond to an added atom or for the largest change of their potential in our DFT code, so they aren't typical. Each charge has the spin that a search for lower electronic states found in our DFT code, and keeps it with the hole. Of the charges that stayed at the defect, those given are up to three that HSE06 has lowest as the Fermi level crosses the gap of 4H-SiC, with the one at its top, and the neutral one of a bare O vacancy. None under −4 was tried, and those over +4 only for some impurities and added protons. The defect's own images are removed by that model too, with static permittivities, and its cell is lined up with the clean stack at the far atoms. The PAW files are C, F, H, O and Si_GW. VASP's warning from BRMIX comes once, as a charged cell's run starts from neutral atoms' densities, and is harmless there. Where mixing didn't settle, a run went on by direct minimisation, and any error from FEXCP is that first try's.", "known_errors": "Against measurements, this study's HSE06 values (r²SCAN's at metals) were off on average by 0.32 eV (28.4%) in 55 shifts of atoms at interfaces or defects (with the right sign in 50 of the 51 of 0.3 eV or more), 0.33 eV (12.1%) in 16 shifts between layers (with the right sign in 16 of the 16 of 0.3 eV or more) and 0.42 eV (42% of a typical shift of 1 eV) in 38 lines counted from another element's or from a metal's Fermi level. Our marks are 25% with nine right signs in ten for each of the first two groups, and 0.5 eV for the third. By those, the first misses. Without GeO₂'s values, whose miss led us to change Ge's PAW file, the first group was 0.29 eV (26.6%) off, and the first misses. 49 more measured values have no calculated one. A measured peak's assignment to a bonding is itself often inferred, and some were measured on another shell, as Ga's and Ge's 3d. As a test of the frozen core, HSE06's shifts between gas molecules were set against all-electron ΔSCF in PySCF: F 1s was, on average over 9 shifts, 0.05 eV (3%) off, mostly too large; C 1s was, on average over 6 shifts, 0.09 eV (2%) off, mostly too large. In r²SCAN, a cell of twice the area moved six shifts in three clean stacks by up to 0.04 eV (4% of a shift of 1 eV), and a 4 × 4 mesh of k-points by up to 0.01. A shift between two layers includes this model's interface dipole. Its error can only be judged from the band offsets, which have the functional's own error too. In our DFT code's HSE06 its barrier for holes from 4H-SiC into amorphous SiO₂, at its (0001) face, is 0.30 eV (11%) under the median of 4 laboratories' measurements, which span 1.1 eV. Over this study's defects the size checks average 0.02, 0.03 and 0.07 eV at charges 0, ±1 and ±2 (about 9, 3 and 6% of the initial-state changes), though far-reaching forms have none. At ±3 and ±4, where few have one, the correction for the defect's images averages 0.4 eV (25%). No higher charge has one, so those are the least sure. ", "conventions": "A shift is positive where the binding energy is higher, and counts from a layer's mean line in the clean stack: C 1s from that of the 4H-SiC. A mean line is that of the layer's regular inner atoms, with their mean initial state and the mean screening of up to three of them. A shift's initial-state part is that of the core's Kohn–Sham level in the ground state, and its final-state part is the rest, which comes from how the hole is screened. Each binding energy is calculated as a difference from the same line in a gas, and put on an absolute scale by the measured F 1s at 694.23 eV in HF (as given in Huang, J. Chem. Theory Comput., 20, 7990, 2024) and C 1s at 290.91 eV in CH₄ (as given in Huang, J. Chem. Theory Comput., 20, 7990, 2024). A shift uses no measured value. The valence edge of 4H-SiC is its bulk's, at the layer's middle in the clean stack, in each functional's own bands, and a crystal's includes spin–orbit coupling. Its distance from this cell's last filled level is our DFT code's, with r²SCAN's for PBEsol. A measurement from the Fermi level is higher by that level's height over the edge. An IAO charge is an atom's charge in our DFT code's intrinsic atomic orbitals, in HSE06, without the hole. Atoms keep their numbers in the clean stack. A depth counts from the plane that divides two layers, which an interface's own atoms can lie on either side of. Interface 1 is the Si face, (0001), of 4H-SiC under SiO₂. Interface 2 is the C face, (000-1), of 4H-SiC under SiO₂. Added atoms follow the last. A change is an atom's binding energy with the defect, less its own in the clean stack. Places in Å count from the defect's centre, with z across the layers.", "mean_lines_of_the_clean_stack": [{"line": "C 1s", "layer": "4H-SiC", "inner_atoms": 60, "of_which_a_hole_counts_in_the_mean": 1, "shift_eV": "the zero", "C 1s binding energy from the valence edge of 4H-SiC, eV": {"HSE06": 281.5, "r²SCAN": 281.8, "PBEsol": 282.25}, "standard_deviation_of_their_initial_state_shifts_in_PBEsol_eV": 0.08, "slope_of_the_layer's_initial_state_shifts_along_z_in_PBEsol_eV_per_nm": -0.07, "part of the line that is screening by the other layers, in the continuum model, eV": 0.04}], "the_same_atoms_in_the_clean_stack": [{"atom": "C169", "place": "0.9 Å into the 4H-SiC from interface 1", "bonds_angstrom": {"H183": 1.092, "C152": 1.638, "C153": 1.638, "C155": 1.641}, "iao_charge": -0.1, "C 1s shift, eV": {"HSE06": 2.77, "r²SCAN": 2.78, "PBEsol": 2.57}, "parts_of_PBEsol's_shift_eV": {"initial_state": 2.16, "final_state": 0.41}}], "with_the_defect": [{"charge": "0", "net_spin_moment_mu_B": 0, "Fermi levels at which our DFT code's HSE06 has it lowest of the charges that stayed at the defect, in eV over the valence edge of 4H-SiC where that layer comes nearest, in a gap of 3.13 eV": [0.0, 3.13], "place": "0.2 Å into the 4H-SiC from interface 1", "new_bonds_angstrom": {"C169–F281": 1.39}, "atoms_with_a_hole": [{"atom": "F281", "which": "added", "place": "0.5 Å into the amorphous SiO₂ from interface 1", "bonds_angstrom": {"C169": 1.385}, "iao_charge": -0.31, "F 1s binding energy from the valence edge of 4H-SiC, eV": {"HSE06": 684.02, "r²SCAN": 684.53, "PBEsol": 684.72}}, {"atom": "C169", "which": "bonded to the added F", "place": "0.9 Å into the 4H-SiC from interface 1", "bonds_angstrom": {"F281": 1.385, "C152": 1.629, "C155": 1.633, "C153": 1.633}, "iao_charge": 0.36, "C 1s shift, eV": {"HSE06": 4.94, "r²SCAN": 4.88, "PBEsol": 4.64}, "parts_of_PBEsol's_shift_eV": {"initial_state": 4.21, "final_state": 0.43}, "change_eV": {"HSE06": 2.17, "r²SCAN": 2.11, "PBEsol": 2.07}, "parts_of_PBEsol's_change_eV": {"initial_state": 2.05, "final_state": 0.02}}], "near_atoms_angstrom": {"C169": [0.0, 0.0, -0.69], "F281": [0.0, 0.0, 0.69], "C152": [-0.37, -1.53, -1.12], "C155": [1.52, 0.44, -1.1], "C153": [-1.13, 1.09, -1.14], "Si167": [-2.92, 0.71, -0.49], "Si173": [2.04, 2.21, -0.57], "Si177": [0.84, -2.9, -0.49], "Si166": [-2.11, -2.14, -0.59], "Si170": [-0.84, 2.89, -0.58], "Si172": [2.95, -0.71, -0.44], "O225": [-2.93, 0.45, 1.14], "O233": [1.89, 2.34, 1.05], "O241": [-0.97, 2.88, 1.04], "Si137": [-0.41, -1.69, -3.03], "Si140": [1.69, 0.49, -3.02], "Si138": [-1.26, 1.22, -3.05], "O280": [1.77, 0.32, 3.14], "C124": [0.01, 0.01, -3.69]}, "PBEsol's initial-state changes of the near atoms' lines, with no hole, eV": {"C169 1s": 2.05, "C152 1s": 0.03, "C155 1s": 0.03, "C153 1s": 0.06, "Si167 2p": 0.03, "Si173 2p": 0.04, "Si177 2p": 0.04, "Si166 2p": 0.04, "Si170 2p": 0.04, "Si172 2p": 0.04, "O225 1s": -0.06, "O233 1s": -0.04, "O241 1s": -0.03, "Si137 2p": 0.06, "Si140 2p": 0.06, "Si138 2p": 0.08, "O280 1s": -0.1, "C124 1s": 0.04}}], "median minutes for one hole on 32 CPUs, with each functional starting from the last one's orbitals": {"PBEsol": 2.5, "r²SCAN": 3.0, "HSE06": 16.6}, "run_times": ["single points of the ground state in VASP, in PBEsol, then r²SCAN, then HSE06, 2 runs (280 atoms): 1,542 to 1,698 s each on 32 vCPUs (AMD EPYC, Intel Xeon).", "single points with a core hole in VASP, in PBEsol, then r²SCAN, then HSE06, 4 runs (280 atoms): 1,014 to 1,975 s each on 32 vCPUs (AMD EPYC, Intel Xeon)."]}